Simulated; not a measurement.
{"formula": "Zr3Rh4Ge2Si2", "space_group": "Immm", "property": "optical response and colour of a metal", "method": {"name": "r²SCAN", "program": "dft", "known_error": "In our tests on 21 metals, its reflectance near 633 nm missed the measured one by 4 percentage points in the median, but by 19 to 28 in copper, TiN and AuAl₂, and in an earlier test by 38 in VN."}, "notes": ["The spectrum is that of independent particles, without local fields or spin–orbit coupling. The free electrons' damping isn't calculated, but taken as 0.1 eV. The transitions between bands are smeared by 0.1 eV, and their lifetimes, which would smooth peaks and dips, are left out.", "A reflectance is a flat surface's at normal incidence, and the colour is that of its mirror reflection in daylight. They and ε are means over polarisations. The film is free-standing and has that mean ε, and the sunlight is AM1.5G. The sphere is far smaller than the wavelength, and a value for a range is a mean over photon energy.", "The lowest plasmon is taken as the first energy at which ε₁ rises through zero with an ε₂ under 2, or under 5 if that zero is sharp. The strongest peak of energy loss can lie far higher. Over 8 eV ε₁ often grazes zero, so the plasmon can be many eV wide, and another zero could have counted. Its energy hasn't been tested against measurement."], "structure": {"cell": {"a": 3.847, "b": 6.877, "c": 13.298}, "sites": [["Zr", "2a", 0, 0, 0], ["Zr", "4j", 0.5, 0, 0.3744], ["Rh", "8l", 0, 0.2976, 0.3231], ["Ge", "4h", 0, 0.1973, 0.5], ["Si", "4i", 0, 0, 0.2161]], "relaxed_in": "r²SCAN", "starting_structure": "a guess, made by putting other elements into another crystal's structure, and relaxing or resizing it with learned potentials"}, "values": {"unscreened_plasma_energy_of_free_electrons_eV": 3.16, "least_unscreened_plasma_energy_over_polarisations_eV": 2.43, "polarisation_of_plasmon_and_onset": "along a", "lowest_plasmon_eV": 19.41, "interband_onset_eV": null, "reflectance_percent": {"450 nm": 50, "550 nm": 53, "633 nm": 52, "650 nm": 52}, "permittivity_at_633_nm": {"ε1": 7.0, "ε2": 23}, "interband_ε2": {"0.5 eV": 46, "0.75 eV": 24, "1 eV": 18, "1.25 eV": 25, "1.5 eV": 27, "2 eV": 23, "3 eV": 16, "5 eV": 9.5}, "colour_CIELAB": {"L*": 78, "a*": -2, "b*": 3, "C*": 3}, "sunlight_absorbed_by_an_opaque_piece_percent": 46, "daylight_through_a_10_nm_film_percent": 20, "width_of_hyperbolic_range_eV": 0.0, "absorption_of_a_small_sphere_in_water_um2_per_um3": {"400 to 700 nm": 13, "700 to 1350 nm": 4.5}, "mean_interband_ε2_from_800_to_2500_nm": 25}, "ground_state": {"method": "r²SCAN", "program": "dft", "energy_above_hull_meV_per_atom": 0, "magnetic_order": "none"}, "notes_on_the_results": {"notes": ["The free electrons' plasma energy is 3.16 eV (4.2 along a, 2.4 along b and 2.6 along c). The plasmon is given for light polarised along a, where the crystal conducts best. That polarisation's ε₁ first rises through zero at 1.05 eV, but with an ε₂ of 17 that is too damped to count as a plasmon. The lowest zero that is sharp, or has little loss, is the plasmon at 19.41 eV.", "Up to 8 eV, the mean ε₂ of the transitions between bands has a local peak of 28 at 1.4 eV. For light polarised along a, the ε₂ of the transitions between bands is already over 1 at 0.3 eV, the lowest energy that is looked at, so no onset is given. A clear window, in which it stays under 1 just above the plasmon, is looked for only where the plasmon lies under 5 eV.", "At 633 nm, depending on the polarisation, it reflects 52% along a, 57% along b and 47% along c, a contrast of 9 points by the unrounded values.", "The absorption of a small sphere of it in water has no strong, clear peak between 0.5 and 5 eV, but rises to 44 μm² per μm³ by 5 eV. The sphere's plasmon needs ε₁ near −3.5 and a small ε₂.", "From 4.00 eV to 5.24 eV, ε₁ is negative for one polarisation and positive for another, and that is the widest of several such stretches. But to count as hyperbolic it has to be larger in size than ε₂ in both, and no such range is 0.05 eV wide. Within that stretch it comes nearest at 4.56 eV, where ε is 1.3 + 8.9i along a, 1.2 + 9.3i along b and −1.3 + 11i along c."]}, "run_times": {"this_property": ["r²SCAN single point with independent-particle optics (11 atoms, 432 k-points, 160 bands, k·p interpolation between the k-points): 2.4 min on 4 vCPUs (AMD EPYC)."]}}